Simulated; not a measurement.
{"material": "amorphous Al₈₉Si₁₁ oxynitride with 42% N", "family": "amorphous high-κ oxides", "design": {"base": "Al", "second": "Si", "second_percent": 11, "third": null, "third_percent": 0, "fourth": null, "fourth_percent": 0, "nitrogen": 42}, "nominal_atomic_percent": {"Al": 38.95, "N": 23.62, "O": 32.62, "Si": 4.81}, "method": "One cell of this glass, which learned potentials quenched from the melt and DFT then relaxed. One cell's values scatter about the glass's. Springs kept the hot anions from pairing. So fast a quench leaves more disorder than a real glass has, and the composition may really crystallise or unmix. VASP then calculated the cells in r²SCAN+rVV10 at one k-point, without spin. A cell counts as relaxed if no force is over 0.15 eV/Å. A learned potential proposes how the ions follow a strain or a field, and directions in which it slides are pinned. That can leave one cell's modulus a fifth too high. The moduli are Voigt's averages, an upper bound. Neighbours are counted within 1.32 times the cation's usual distance to its three nearest anions, and their means are over the cations. The mean bond length averages each kind of bond's median. The formation energy is from the elements' crystals and molecules, whose runs had their own cutoff and k-meshes, with no correction. The electrons' responses are plain r²SCAN's. The spectrum is of independent electrons on a finer mesh, with the empty bands raised by HSE06's shift. Tauc's line is fitted where α is 30,000 to 200,000 per cm, and no gap is given where it ends well below the cells' lowest transitions. The index is at 633 nm, from ε∞ in a finite field, with that spectrum's dispersion.", "check_against_measurements": {"summary": "Against measurements on dense films and bulk glasses of oxides and oxynitrides, this method's mean error, and its root-mean-square error in a change, were: density 1% low and 5% (45 cases); Young's modulus 18% low and 21% (29 cases); index 1% high and 3% (34 cases); dielectric constant κ 3% low and 37% (76 cases); Tauc gap 13% low and 23% (31 cases, and 1 with no value). Over amorphous materials of all sorts, they were 1% high and 2% for 50 bond lengths, and 1% high and 13% for 53 coordination numbers. No formation energy or thermal conductivity was compared.", "properties": {"density": {"bar": "met", "least_change_taken_as_resolved": "12%"}, "Young's modulus": {"bar": "missed, with an error in a change of 21% (23% among films), against a bar of 11% and 64% for predicting no change", "least_change_taken_as_resolved": "26%"}, "refractive index": {"bar": "missed, with an error in a change of 4.1% among films, against a bar of 3.5% and 19% for predicting no change", "least_change_taken_as_resolved": "7%"}, "dielectric constant κ": {"bar": "missed, with an error in a change of 37% (45% among films), against a bar of 15% and 90% for predicting no change", "least_change_taken_as_resolved": "57%"}, "Tauc gap": {"bar": "missed, with an error in a change of 23%, against a bar of 9% and 39% for predicting no change", "least_change_taken_as_resolved": "26%"}, "mean bond length": {"bar": "missed, with an error in a change of 2.7% among films, against a bar of 2% and 22% for predicting no change", "least_change_taken_as_resolved": "4%"}, "mean coordination number": {"bar": "missed, with an error in a change of 13% (15% among films), against a bar of 10% and 69% for predicting no change", "least_change_taken_as_resolved": "17%"}}}, "atoms_in_the_cell": {"Al": 41, "N": 25, "O": 34, "Si": 5}, "density_g_per_cm3": 3.148, "youngs_modulus_gpa": 201.297, "mean_coordination": 4.391, "mean_bond_length_angstrom": 1.846, "formation_energy_ev_per_atom": -2.339, "static_dielectric_constant": 10.63, "refractive_index": 1.857, "tauc_gap_ev": 4.711, "bulk_modulus_gpa": 147.092, "shear_modulus_gpa": 79.132, "electronic_dielectric_constant": 3.37, "hse06_gap_between_levels_at_gamma_ev": 4.522, "failures": [], "structure_from_the_learned_potential": {"cubic_cell_side_angstrom": 10.413, "positions_angstrom": {"Al": [[7.59, 4.608, 1.445], [0.451, 0.826, 4.457], [4.255, 9.458, 6.969], [4.001, 9.764, 0.891], [0.835, 1.548, 0.451], [0.674, 7.952, 4.644], [8.433, 3.783, 4.245], [8.696, 2.082, 2.185], [7.24, 6.342, 8.249], [6.347, 5.506, 6.13], [2.438, 6.143, 2.714], [3.203, 7.416, 9.185], [6.955, 0.233, 7.042], [7.043, 3.272, 7.535], [8.316, 1.518, 9.416], [6.139, 1.295, 1.352], [9.712, 10.016, 1.351], [5.432, 1.227, 9.192], [9.629, 9.918, 6.943], [8.488, 6.561, 3.283], [6.502, 9.25, 9.657], [3.223, 2.332, 10.162], [7.81, 0.407, 4.112], [1.123, 8.891, 9.475], [2.083, 6.92, 6.996], [6.027, 2.779, 4.52], [9.446, 6.681, 6.478], [4.27, 4.309, 8.097], [4.69, 0.032, 3.944], [4.266, 1.905, 6.536], [6.815, 8.296, 5.273], [5.658, 5.664, 3.266], [3.432, 3.429, 4.456], [1.542, 1.023, 7.635], [1.846, 9.429, 2.705], [1.463, 4.54, 7.795], [0.573, 5.126, 4.945], [8.672, 7.61, 0.377], [1.12, 3.3, 2.807], [10.087, 2.688, 6.664], [4.059, 7.472, 4.693]], "N": [[9.251, 6.42, 1.602], [5.598, 9.997, 8.2], [0.711, 5.702, 6.647], [7.013, 7.777, 3.456], [5.534, 8.609, 0.933], [10.34, 8.413, 0.334], [0.563, 4.426, 9.38], [10.4, 0.973, 6.187], [7.488, 5.017, 3.279], [1.283, 7.683, 2.757], [1.767, 2.993, 1.11], [8.908, 3.077, 8.041], [6.048, 4.898, 7.883], [7.456, 6.972, 6.476], [9.422, 1.298, 0.518], [6.308, 0.068, 2.848], [4.447, 1.705, 4.639], [2.003, 4.641, 3.8], [9.812, 6.533, 4.544], [7.668, 2.168, 3.921], [4.491, 1.128, 0.441], [1.73, 5.91, 1.007], [4.915, 9.044, 5.229], [7.138, 7.461, 9.716], [7.794, 9.842, 5.648]], "O": [[3.231, 4.093, 9.812], [9.405, 0.404, 3.128], [6.764, 2.354, 9.06], [4.514, 6.569, 9.841], [5.191, 6.173, 5.066], [1.567, 2.002, 3.874], [8.958, 5.864, 8.222], [6.185, 1.816, 6.636], [1.175, 9.67, 4.306], [4.075, 6.736, 3.016], [1.389, 2.851, 7.242], [3.159, 0.494, 6.944], [2.361, 7.406, 5.262], [1.1, 0.08, 1.514], [2.861, 8.934, 10.199], [3.58, 7.979, 7.531], [4.957, 4.001, 3.605], [9.862, 3.752, 5.274], [8.132, 9.056, 1.392], [0.586, 10.019, 8.274], [6.105, 5.764, 1.331], [9.737, 3.412, 2.684], [3.55, 9.812, 2.635], [2.996, 5.514, 7.807], [8.362, 0.147, 8.171], [7.143, 2.755, 1.435], [1.504, 7.388, 8.675], [4.262, 2.393, 8.417], [7.073, 3.95, 5.674], [3.897, 3.633, 6.249], [10.237, 8.331, 6.345], [1.891, 1.377, 9.444], [8.292, 4.52, 10.271], [6.934, 0.394, 10.378]], "Si": [[5.738, 6.983, 0.324], [9.333, 4.447, 9.053], [1.736, 4.456, 0.16], [6.696, 8.92, 2.256], [0.441, 7.022, 1.392]]}}, "structure_relaxed_by_dft": {"cubic_cell_side_angstrom": 10.414, "positions_angstrom": {"Al": [[7.599, 4.605, 1.448], [0.461, 0.83, 4.463], [4.249, 9.46, 6.969], [3.995, 9.765, 0.884], [0.842, 1.547, 0.456], [0.672, 7.956, 4.647], [8.432, 3.783, 4.244], [8.699, 2.072, 2.196], [7.243, 6.333, 8.246], [6.341, 5.5, 6.13], [2.441, 6.146, 2.718], [3.197, 7.39, 9.171], [6.964, 0.225, 7.049], [7.037, 3.266, 7.533], [8.308, 1.513, 9.433], [6.137, 1.304, 1.352], [9.718, 10.016, 1.355], [5.434, 1.229, 9.187], [9.636, 9.913, 6.951], [8.49, 6.554, 3.28], [6.516, 9.257, 9.661], [3.229, 2.334, 10.152], [7.815, 0.407, 4.123], [1.135, 8.897, 9.475], [2.064, 6.927, 6.993], [6.02, 2.798, 4.487], [9.444, 6.672, 6.476], [4.262, 4.308, 8.077], [4.693, 0.034, 3.946], [4.277, 1.909, 6.528], [6.813, 8.295, 5.271], [5.651, 5.668, 3.261], [3.42, 3.414, 4.45], [1.538, 1.029, 7.63], [1.852, 9.431, 2.711], [1.469, 4.542, 7.808], [0.574, 5.13, 4.945], [8.676, 7.615, 0.376], [1.116, 3.308, 2.809], [10.09, 2.694, 6.659], [4.054, 7.472, 4.7]], "N": [[9.252, 6.416, 1.596], [5.6, 9.99, 8.202], [0.707, 5.694, 6.652], [7.016, 7.778, 3.455], [5.538, 8.618, 0.935], [10.346, 8.42, 0.335], [0.556, 4.423, 9.392], [10.403, 0.976, 6.193], [7.48, 5.015, 3.284], [1.281, 7.685, 2.758], [1.783, 2.99, 1.119], [8.908, 3.072, 8.036], [6.048, 4.899, 7.885], [7.453, 6.97, 6.475], [9.425, 1.3, 0.522], [6.314, 0.073, 2.852], [4.453, 1.713, 4.629], [2.002, 4.646, 3.8], [9.815, 6.537, 4.542], [7.671, 2.166, 3.918], [4.491, 1.133, 0.441], [1.733, 5.909, 1.012], [4.923, 9.047, 5.231], [7.139, 7.46, 9.714], [7.806, 9.838, 5.656]], "O": [[3.222, 4.092, 9.802], [9.405, 0.402, 3.13], [6.763, 2.357, 9.064], [4.513, 6.574, 9.854], [5.199, 6.183, 5.062], [1.577, 2.016, 3.885], [8.957, 5.851, 8.211], [6.188, 1.802, 6.652], [1.18, 9.673, 4.313], [4.076, 6.744, 3.016], [1.385, 2.857, 7.246], [3.161, 0.5, 6.938], [2.358, 7.401, 5.263], [1.103, 0.082, 1.523], [2.867, 8.923, 10.194], [3.573, 7.981, 7.527], [4.937, 4.012, 3.589], [9.858, 3.756, 5.273], [8.135, 9.055, 1.39], [0.595, 10.019, 8.269], [6.116, 5.777, 1.336], [9.737, 3.412, 2.683], [3.559, 9.815, 2.635], [2.996, 5.533, 7.821], [8.366, 0.132, 8.187], [7.147, 2.755, 1.441], [1.494, 7.393, 8.674], [4.263, 2.392, 8.415], [7.057, 3.939, 5.673], [3.897, 3.64, 6.248], [10.237, 8.327, 6.353], [1.889, 1.383, 9.441], [8.283, 4.515, 10.268], [6.933, 0.4, 10.382]], "Si": [[5.741, 6.993, 0.327], [9.331, 4.437, 9.053], [1.734, 4.45, 0.169], [6.7, 8.925, 2.26], [0.441, 7.025, 1.39]]}}, "run_times": ["melt and quench on the learned potential PET-MAD-S 1.6 (with VASP's single points, to correct its pressure), 6 runs (103 to 105 atoms): 6,533 to 9,240 s each on 4 vCPUs (AMD EPYC).", "r²SCAN+rVV10 relaxation in VASP, 6 runs (103 to 105 atoms): 144 to 277 s each on 16 vCPUs (Intel Xeon).", "r²SCAN response to a field in VASP, 4 runs (103 to 105 atoms): 345 to 1,099 s each on 16 vCPUs (AMD EPYC, Intel Xeon).", "r²SCAN+rVV10 force constants in VASP, 4 runs (103 to 105 atoms): 366 to 883 s each on 16 vCPUs (AMD EPYC, Intel Xeon).", "r²SCAN+rVV10 elastic constants in VASP, 6 runs (103 to 105 atoms): 535 to 781 s each on 16 vCPUs (AMD EPYC, Intel Xeon).", "HSE06 levels in VASP, 4 runs (103 to 105 atoms): 96 to 277 s each on 16 vCPUs (AMD EPYC, Intel Xeon).", "r²SCAN optical spectrum in VASP, 4 runs (103 to 105 atoms): 264 to 604 s each on 16 vCPUs (AMD EPYC, Intel Xeon)."]}